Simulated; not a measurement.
{"formula": "CrNi7As2Te2", "space_group": "I4/mmm", "property": "magnetic ground state among collinear orders", "method": {"name": "r²SCAN", "program": "dft", "known_error": "On metals of V to Ni other than oxides and halides in our tests, it told rightly whether a magnet has a net moment or is an antiferromagnet in 82 of 96, made strong magnets' net moments 14% too large on average, and gave moments to 13 of 22 that have no magnetic order. Its competing phases and elements may have used any of our builds. Put on one zero, their energies agreed within 0.13 meV per atom in nine of ten, but about one magnetic run in fifty ended in another state."}, "notes": ["The moments are spins alone, and a site's is that within a sphere whose radius is about 0.4 of its atom's shortest bond.", "A label such as Ni1 counts that element's sites, in the structure's order.", "The values with spin–orbit coupling rest on a further run, with no atom moved and the spins started along c. All the others leave it out.", "The polarisation is averaged over about 0.1 eV.", "Moments that are too large can reverse the polarisation's sign, as they do in iron.", "In our tests r²SCAN made most magnetic metals' net moments too large, a few by over half. A weak moment can be several times too large, and even a large one may not be real."], "caution": "Some of these results are doubtful; see the notes after them.", "values": {"magnetic_order": "ferromagnetic", "kind_of_order_is_decided_in_this_method": true, "net_moment_μB_per_formula_unit": 2.9, "magnetisation_T": 0.18, "site_moments_μB": {"Cr": 2.59, "Ni1": 0.12, "Ni3": 0.04}, "spin_polarisation_at_fermi_level_percent": 69, "with_spin_orbit": {"sizes_of_spin_moments_μB": {"Cr": 2.58}, "net_spin_moment_μB_per_formula_unit": 3.15}, "without_it_on_the_same_k_points": {"sizes_of_spin_moments_μB": {"Cr": 2.58}, "net_spin_moment_μB_per_formula_unit": 3.16}, "list_of_orders": [{"order": "parallel spins", "energy_meV_per_magnetic_atom": 0}, {"order": "spins opposed in none of the Cr–Cr pairs at 3.65 Å and all at 14.00 Å", "energy_meV_per_magnetic_atom": 8.6}, {"order": "spins opposed in all of the Cr–Cr pairs at 3.65 Å and half at 14.00 Å", "energy_meV_per_magnetic_atom": 59}, {"order": "spins opposed in 1/4 of the Cr–Cr pairs at 3.65 Å and 1/4 at 14.00 Å", "energy_meV_per_magnetic_atom": 63}]}, "structure": {"cell": {"a": 3.648, "c": 27.523}, "sites": [["Cr", "2a", 0, 0, 0], ["Ni", "2b", 0, 0, 0.5], ["Ni", "4e", 0, 0, 0.3009], ["Ni", "8g", 0, 0.5, 0.0626], ["As", "4e", 0, 0, 0.3856], ["Te", "4e", 0, 0, 0.2074]], "relaxed_in": "r²SCAN", "starting_structure": "a calculated one from the Alexandria database"}, "ground_state": {"method": "r²SCAN", "program": "dft", "energy_above_hull_meV_per_atom": 125}, "notes_on_the_results": {"notes": ["By their coarse meshes of k-points, the list's energies can be several meV off.", "This is the lowest state found from six collinear starts. The list's distances and energies, per Cr, are from rougher runs with fewer k-points, on the structure relaxed from parallel spins. With the full k-points, and relaxed only where that promised a gain, the best other state lies 10.2 meV per Cr higher. The list leaves out further states, from +78 up."]}}